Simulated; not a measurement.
{"material": "amorphous SiO₂/largely crystalline HfO₂ with an oxide layer of 75% W and 25% Sr", "family": "dipole layers between amorphous silica and largely crystalline hafnia", "design": {"dopant": "W", "codopant": "Sr", "share": 25}, "added_cations_1e14_per_cm2": {"Sr": 1.81, "W": 5.44}, "method": "Learned potentials made this structure. NEP89 quenched the two films, and PET-MAD relaxed them, and then, with every mass set to 25 u, melted the middle of the stack at 5000 K, held it at 3200 K for 4.5 ps, cooled it to 1400 K in 9 ps and then to 100 K, and relaxed it. r²SCAN at 500 eV (PAW, Γ point, dipole correction) then relaxed it for up to 12 steps, towards 0.12 eV/Å. Atoms tagged 0 stayed where the potentials put them, and those tagged 2 moved as one body. The undoped stacks' and crystalline oxides' values were calculated beforehand in the DFT code, with the same PAW files. A threshold shift is the vacuum step of a blank, which is the same stack with a layer of HfO₂, less this stack's.", "check_against_measurements": "This method missed its check: for six elements, differences between mean shifts were 0.32 V off, where 0.25 was allowed and predicting no change gives 0.44. That supports a large change's direction, and not its size. The other quantities are unchecked. Measured with Sr alone, in other stacks: the most negative of five caps of unknown dose (Kirsch et al., Applied Physics Letters, 2008), whose shifts were 0.25 to 0.6 V in size (Sivasubramani et al., VLSI Symposium 2007). No measured shift was compared for W.", "limits": "There is no silicon channel, gate metal or fixed charge, and the layer was put at the interface by hand. The potentials have no explicit long-range electrostatics. PET-MAD's energies favour large dipoles more than r²SCAN's do, so it probably exaggerates differences between layers. The slab's free faces can set its gap. The melt's height is fixed by an assumed volume for each oxide, which the added thickness mostly repeats.", "note": "This is one small glass. Its step scatters from glass to glass by 0.6 to 1.2 V, depending on the layer, so only the mean of many is a prediction. A state's shares are as the DFT code divides it among the atoms, and another division would give other shares.", "zero_of_the_shifts": "The blank only adds HfO₂ to HfO₂, which should shift nothing, yet its vacuum step lies 0.26 ± 0.05 V from that of the stack with no layer, for an unknown cause. So the zero of these shifts is unsure by about that much, and those from the blank were mostly more negative than the measured ones.", "threshold_shift_of_all_cells_V": {"mean": -0.501, "standard_error": 0.077, "cells": 128, "mean_from_the_stack_with_no_layer": -0.236}, "r2SCAN": {"vacuum_step_hafnia_less_silica_eV": -0.924, "slab_gap_eV": 3.024, "highest_filled_state_shares": {"O": 0.94, "Si": 0.0, "Hf": 0.06, "Sr": 0.0, "W": 0.0}, "lowest_empty_state_shares": {"O": 0.38, "Si": 0.0, "Hf": 0.07, "Sr": 0.0, "W": 0.55}, "threshold_shift_V": -0.694, "largest_force_left_eV_per_angstrom": 0.095, "dopants": {"Sr": {"effective_coordination_number": 6.05, "oxygen_bond_angstrom": 2.543, "share_of_its_oxygens_on_Si": 0.15, "share_of_its_oxygens_on_Hf": 0.38}, "W": {"effective_coordination_number": 4.33, "oxygen_bond_angstrom": 1.819, "share_of_its_oxygens_on_Si": 0.18, "share_of_its_oxygens_on_Hf": 0.54}}, "Si_O_Si_bridges": 45, "oxygens_on_one_Si": 6, "O_O_bonds": 0}, "structure_from_the_learned_potentials": {"cell_angstrom": [10.5, 10.5, 30.0], "elements": "O O O O Si O Si O O O O O Si O O Si Si Si O Si Si O O O Si O Si O O Si O O O Si O O O O O Si Si O O Si O O O O O Si Si O O O O O O Si Si O Si O O O Si Si O O Si O O Si O O Hf Hf O O O O O O O O O Hf Hf O Hf O Hf Hf Hf Hf O O Hf O Hf O O O O O O O O Hf Hf O Hf Hf Hf O O O Hf O O O O O O Hf O Hf O O O O O O Hf Hf O O O Hf O O O O Hf Hf Sr O O O O W O O O O O W O W W W W O O O O O O O O Sr O O", "tags": "1011000011011110101110010000111011011111000100010111010000001110010100101121121211222112121112222122121112122222112222212112111112122121111222121111111111111111111111111111", "positions_angstrom": [[4.231, 8.084, 10.048], [8.443, 6.073, 7.654], [6.477, 5.029, 12.101], [5.569, 9.765, 11.702], [9.724, 2.888, 8.136], [2.887, 0.908, 7.84], [4.263, 3.494, 6.808], [10.034, 6.24, 5.644], [0.619, 9.474, 10.023], [9.221, 0.398, 11.396], [4.219, 4.968, 6.141], [9.058, 5.938, 10.52], [3.501, 1.828, 9.113], [4.806, 5.483, 10.121], [0.435, 4.808, 11.672], [7.697, 0.242, 5.665], [2.309, 2.226, 11.813], [8.454, 5.959, 6.021], [7.057, 1.517, 10.645], [1.925, 5.288, 11.818], [6.321, 5.657, 10.629], [3.634, 6.554, 8.003], [2.22, 6.694, 5.838], [2.559, 3.845, 12.257], [1.938, 1.7, 6.754], [7.77, 4.581, 5.431], [6.352, 8.117, 5.925], [4.83, 7.526, 5.781], [7.172, 4.843, 9.471], [5.719, 0.857, 11.264], [8.891, 3.259, 11.457], [3.028, 2.708, 6.052], [8.904, 8.787, 8.821], [8.691, 5.331, 9.056], [8.655, 2.882, 6.948], [9.259, 1.872, 9.289], [6.575, 7.287, 10.756], [1.923, 6.362, 13.12], [2.414, 2.307, 10.198], [8.622, 1.799, 10.776], [7.491, 9.409, 8.308], [9.236, 10.458, 5.222], [0.541, 7.594, 7.739], [0.243, 10.344, 11.404], [6.641, 9.567, 5.193], [3.904, 3.24, 8.4], [10.012, 4.357, 8.77], [6.494, 9.639, 9.524], [6.643, 8.289, 7.508], [3.739, 6.579, 9.623], [7.242, 5.226, 13.552], [0.502, 9.175, 12.579], [7.672, 0.173, 7.3], [8.815, 5.384, 13.093], [0.144, 10.117, 7.507], [0.609, 8.67, 5.338], [5.844, 3.1, 6.637], [0.024, 8.908, 8.587], [0.727, 7.261, 6.139], [7.322, 1.73, 5.113], [9.359, 4.807, 11.699], [3.273, 1.499, 12.84], [2.424, 6.132, 10.514], [1.306, 0.767, 5.582], [0.179, 10.134, 5.876], [5.696, 8.638, 10.532], [0.671, 2.4, 7.554], [0.71, 3.594, 15.934], [3.73, 6.478, 6.405], [7.495, 7.1, 5.379], [4.623, 1.129, 10.06], [7.357, 3.101, 6.02], [5.065, 10.392, 19.141], [2.318, 8.878, 21.15], [7.412, 7.118, 24.459], [8.987, 1.734, 19.479], [8.61, 5.318, 17.693], [8.56, 1.868, 24.886], [10.242, 1.914, 21.16], [8.886, 3.619, 23.074], [9.831, 6.834, 19.467], [7.622, 5.457, 20.62], [3.31, 5.364, 24.884], [0.912, 3.615, 22.881], [0.873, 8.867, 24.839], [1.14, 0.106, 20.81], [1.191, 9.474, 17.55], [8.561, 8.866, 24.887], [6.434, 3.592, 20.777], [6.161, 3.62, 22.874], [8.87, 8.801, 19.265], [3.726, 1.764, 19.491], [0.974, 7.223, 20.734], [7.412, 3.618, 24.46], [3.316, 8.872, 24.883], [6.12, 8.869, 24.828], [4.752, 8.87, 23.353], [7.821, 3.46, 19.258], [10.004, 8.868, 23.364], [3.315, 1.868, 24.883], [5.929, 8.839, 16.19], [3.632, 3.618, 23.066], [2.46, 0.147, 19.204], [3.373, 9.191, 17.397], [1.72, 7.984, 18.945], [3.636, 7.119, 23.074], [5.184, 3.917, 19.129], [4.751, 1.87, 23.353], [7.415, 0.117, 24.46], [0.871, 1.87, 24.841], [10.003, 1.869, 23.366], [2.165, 3.617, 24.464], [6.456, 0.018, 20.737], [5.068, 5.281, 21.207], [8.884, 7.121, 23.068], [6.115, 5.369, 24.831], [2.165, 7.118, 24.464], [6.162, 7.117, 22.872], [0.914, 7.121, 22.88], [2.713, 3.549, 19.404], [3.635, 0.121, 23.067], [10.391, 5.282, 21.269], [5.895, 5.963, 16.765], [2.17, 0.118, 24.465], [10.222, 8.876, 21.107], [6.347, 7.225, 20.665], [7.535, 1.782, 21.004], [10.438, 0.178, 19.156], [5.026, 1.922, 21.072], [0.868, 5.372, 24.832], [7.816, 0.097, 19.136], [8.558, 5.371, 24.883], [4.749, 5.368, 23.355], [3.601, 8.855, 19.529], [6.119, 1.871, 24.827], [5.005, 8.866, 21.181], [10.327, 3.736, 19.238], [1.177, 3.604, 20.808], [7.55, 8.877, 21.111], [8.888, 0.118, 23.074], [0.914, 0.117, 22.884], [6.163, 0.117, 22.874], [4.78, 0.017, 16.865], [9.999, 5.371, 23.359], [6.651, 3.464, 16.803], [5.708, 1.598, 12.72], [4.572, 6.999, 19.43], [3.286, 5.509, 17.774], [9.659, 1.692, 14.547], [1.742, 8.224, 13.581], [1.02, 1.195, 11.84], [4.318, 1.818, 17.596], [2.377, 5.606, 20.584], [4.019, 6.954, 14.999], [1.414, 8.457, 15.294], [9.042, 5.131, 19.335], [2.248, 1.824, 21.069], [3.826, 5.208, 19.398], [5.674, 7.176, 15.55], [4.628, 1.64, 14.274], [10.348, 2.051, 16.074], [4.168, 3.232, 14.831], [9.02, 2.098, 17.335], [3.661, 0.377, 15.166], [9.902, 8.736, 17.541], [6.962, 4.141, 14.623], [5.97, 1.263, 15.483], [3.195, 8.971, 13.178], [7.286, 7.64, 18.973], [2.636, 4.934, 15.474], [1.02, 0.735, 16.527], [6.785, 6.748, 14.133]]}, "structure_after_r2SCAN": {"cell_angstrom": [10.5, 10.5, 30.0], "elements": "O O O O Si O Si O O O O O Si O O Si Si Si O Si Si O O O Si O Si O O Si O O O Si O O O O O Si Si O O Si O O O O O Si Si O O O O O O Si Si O Si O O O Si Si O O Si O O Si O O Hf Hf O O O O O O O O O Hf Hf O Hf O Hf Hf Hf Hf O O Hf O Hf O O O O O O O O Hf Hf O Hf Hf Hf O O O Hf O O O O O O Hf O Hf O O O O O O Hf Hf O O O Hf O O O O Hf Hf Sr O O O O W O O O O O W O W W W W O O O O O O O O Sr O O", "tags": "1011000011011110101110010000111011011111000100010111010000001110010100101121121211222112121112222122121112122222112222212112111112122121111222121111111111111111111111111111", "positions_angstrom": [[4.215, 8.02, 10.07], [8.443, 6.073, 7.654], [6.552, 4.923, 12.034], [5.535, 9.729, 11.677], [9.724, 2.888, 8.136], [2.887, 0.908, 7.84], [4.263, 3.494, 6.808], [10.034, 6.24, 5.644], [0.639, 9.453, 10.006], [9.186, 0.33, 11.327], [4.219, 4.968, 6.141], [9.049, 5.901, 10.528], [3.493, 1.823, 9.096], [4.818, 5.435, 10.111], [0.433, 4.573, 11.449], [7.697, 0.242, 5.665], [2.29, 2.157, 11.772], [8.454, 5.959, 6.021], [7.043, 1.44, 10.514], [1.875, 5.156, 11.705], [6.339, 5.608, 10.604], [3.634, 6.554, 8.003], [2.22, 6.694, 5.838], [2.535, 3.766, 12.284], [1.938, 1.7, 6.754], [7.77, 4.581, 5.431], [6.352, 8.117, 5.925], [4.83, 7.526, 5.781], [7.179, 4.818, 9.424], [5.717, 0.804, 11.176], [8.812, 3.18, 11.422], [3.028, 2.708, 6.052], [8.904, 8.789, 8.82], [8.694, 5.323, 9.047], [8.655, 2.882, 6.948], [9.286, 1.843, 9.263], [6.573, 7.238, 10.753], [1.746, 6.242, 12.972], [2.397, 2.304, 10.168], [8.594, 1.733, 10.718], [7.491, 9.409, 8.308], [9.236, 10.458, 5.222], [0.541, 7.594, 7.739], [0.211, 10.31, 11.377], [6.641, 9.567, 5.193], [3.904, 3.24, 8.4], [10.012, 4.357, 8.77], [6.478, 9.587, 9.522], [6.643, 8.289, 7.508], [3.744, 6.521, 9.614], [7.319, 5.032, 13.491], [0.444, 9.122, 12.528], [7.672, 0.173, 7.3], [8.901, 5.25, 13.068], [0.144, 10.117, 7.507], [0.609, 8.67, 5.338], [5.844, 3.1, 6.637], [0.024, 8.908, 8.587], [0.727, 7.261, 6.139], [7.322, 1.73, 5.113], [9.366, 4.697, 11.637], [3.294, 1.375, 12.698], [2.414, 6.015, 10.436], [1.306, 0.767, 5.582], [0.179, 10.134, 5.876], [5.683, 8.582, 10.531], [0.671, 2.4, 7.554], [0.542, 3.224, 15.515], [3.73, 6.478, 6.405], [7.495, 7.1, 5.379], [4.606, 1.082, 9.999], [7.357, 3.101, 6.02], [4.898, 10.073, 18.85], [2.154, 8.545, 20.821], [7.248, 6.787, 24.121], [8.826, 1.394, 19.142], [8.545, 5.012, 17.391], [8.396, 1.537, 24.549], [10.078, 1.585, 20.823], [8.722, 3.289, 22.736], [9.657, 6.532, 19.177], [7.464, 5.134, 20.305], [3.146, 5.034, 24.546], [0.749, 3.284, 22.543], [0.71, 8.537, 24.502], [0.96, -0.227, 20.48], [1.029, 9.151, 17.235], [8.398, 8.535, 24.549], [6.278, 3.273, 20.454], [5.997, 3.289, 22.536], [8.695, 8.463, 18.919], [3.554, 1.413, 19.201], [0.814, 6.904, 20.4], [7.249, 3.287, 24.122], [3.152, 8.541, 24.545], [5.956, 8.539, 24.49], [4.588, 8.539, 23.016], [7.688, 3.151, 18.955], [9.84, 8.538, 23.027], [3.151, 1.538, 24.545], [5.83, 8.531, 16.051], [3.468, 3.287, 22.728], [2.287, -0.188, 18.885], [3.25, 8.885, 17.096], [1.559, 7.652, 18.612], [3.472, 6.788, 22.736], [5.05, 3.639, 18.797], [4.588, 1.539, 23.015], [7.252, -0.214, 24.122], [0.707, 1.539, 24.504], [9.839, 1.538, 23.028], [2.001, 3.286, 24.126], [6.308, -0.317, 20.419], [4.899, 4.955, 20.88], [8.721, 6.79, 22.731], [5.951, 5.038, 24.493], [2.001, 6.787, 24.126], [5.998, 6.786, 22.534], [0.75, 6.79, 22.542], [2.587, 3.215, 19.116], [3.471, -0.21, 22.729], [10.214, 4.934, 20.912], [5.765, 5.637, 16.634], [2.006, -0.213, 24.127], [10.062, 8.564, 20.773], [6.184, 6.894, 20.338], [7.374, 1.452, 20.666], [10.27, -0.138, 18.82], [4.869, 1.608, 20.752], [0.704, 5.042, 24.494], [7.643, -0.233, 18.799], [8.394, 5.04, 24.545], [4.585, 5.037, 23.018], [3.439, 8.522, 19.209], [5.955, 1.54, 24.489], [4.846, 8.537, 20.847], [10.198, 3.403, 18.901], [1.026, 3.263, 20.48], [7.394, 8.538, 20.784], [8.724, -0.213, 22.736], [0.75, -0.214, 22.546], [5.999, -0.213, 22.536], [4.672, -0.291, 16.625], [9.835, 5.041, 23.021], [6.514, 3.177, 16.602], [5.731, 1.58, 12.608], [4.403, 6.671, 19.104], [3.088, 5.179, 17.457], [9.439, 1.282, 14.223], [1.662, 8.082, 13.45], [0.978, 1.165, 11.807], [4.181, 1.515, 17.334], [2.207, 5.285, 20.251], [3.976, 6.617, 14.764], [1.334, 8.237, 15.166], [8.916, 4.799, 19.046], [2.079, 1.482, 20.759], [3.667, 4.889, 19.069], [5.589, 6.862, 15.428], [4.645, 1.463, 14.146], [10.16, 1.698, 15.72], [4.232, 3.042, 14.785], [8.863, 1.772, 17.015], [3.606, 0.179, 14.929], [9.736, 8.417, 17.207], [7.05, 3.868, 14.473], [5.959, 0.944, 15.317], [3.159, 8.749, 13.062], [7.102, 7.316, 18.642], [2.456, 4.632, 15.17], [0.844, 0.405, 16.181], [6.817, 6.511, 14.096]]}, "run_times": ["melt and quench of 2 cells with the learned potential PET-MAD, 64 runs (172 atoms): 2,326 to 5,954 s each on 4 vCPUs (AMD EPYC, Intel Xeon).", "r²SCAN relaxation, 128 runs (172 atoms): 147 to 1,812 s each on 16 vCPUs (AMD EPYC, Intel Xeon).", "HSE06 single point, 4 runs (172 atoms): 486 to 867 s each on 16 vCPUs (AMD EPYC, Intel Xeon)."]}